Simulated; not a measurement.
{"formula": "Na4HgP2", "space_group": "R-3m", "property": "self-trapping of a carrier as a small polaron", "of": {"carrier": "hole"}, "method": {"name": "r²SCAN+rVV10 supercell at one k-point, searched from several distortions in PBEsol, with the carrier's self-interaction avoided by taking its energy from an orbital of the distorted, neutral cell and its forces from a run with a twentieth of it", "program": "VASP 6.6.1, with our DFT code for the permittivities", "known_error": "In 34 cases in oxides and halides, of which only three were free holes, it agreed with measurement on whether a carrier traps itself."}, "notes": ["A starting distortion around a single atom was calculated for P, and for no other element.", "The values leave out spin–orbit coupling.", "The remaining notes are on the crystal's structure and ground state.", "Without spin–orbit coupling, a narrow gap in r²SCAN+rVV10 of a compound of Sb, Te, Hg or Tl can be too wide as well as too narrow."], "structure": {"cell": {"a": 4.949, "c": 25.442}, "sites": [["Na", "6c", 0, 0, 0.2066], ["Na", "6c", 0, 0, 0.4019], ["Hg", "3a", 0, 0, 0], ["P", "6c", 0, 0, 0.0937]], "relaxed_in": "r²SCAN+rVV10", "starting_structure": "a measured one from the Crystallography Open Database"}, "values": {"trapping_energy_eV": 0.0}, "ground_state": {"method": "r²SCAN+rVV10", "program": "our DFT code", "energy_above_hull_meV_per_atom": 0, "magnetic_order": "none"}, "notes_on_the_results": {"notes": ["The supercell has 56 atoms, and its images lie 9.9 Å apart. In that cell, at one mean-value k-point, away from Γ, VASP relaxed one starting distortion with PBEsol, in which it never bound the hole, and then that one with r²SCAN+rVV10. In r²SCAN+rVV10, at that k-point, the undistorted cell's highest filled orbital is 85% on P and 10% on Hg, counting only what lies within spheres about the atoms.", "No self-trapped hole was found. From the likeliest starting structure it spread too far to count as localised in both functionals, even when the forces that it exerts on the atoms were artificially increased. So the trapping energy is given as 0. A large polaron, wider than the cell, isn't ruled out."]}, "run_times": {"this_property": ["Our DFT code, r²SCAN single point, 2 runs (7 atoms): 5 s (50 k-points) and 8 s (256 k-points) on 4 vCPUs (AMD EPYC).", "Our DFT code, r²SCAN single point with band energies, 4 runs (7 atoms, 50 k-points): from 6 s (bands at 19 k-points) to 8 s (bands at 56 k-points) on 4 vCPUs (AMD EPYC), summing to 28 s.", "Our DFT code, r²SCAN DFPT Γ-point phonons, permittivity and Born charges with their ground state (7 atoms, 108 k-points, further k-points of its own for the field's response): 50 s on 16 vCPUs (Intel Xeon).", "pydefect, finite-size charge corrections, 2 runs: 3 to 4 s each on 4 vCPUs (AMD EPYC)."]}}